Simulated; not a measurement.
{"formula": "CoSe2", "space_group": "Pa-3", "property": "sound speeds, the Debye temperature, and rough estimates of the thermal conductivity", "method": {"name": "Christoffel's equation for sound, starting from the crystal as relaxed in MS2", "program": "VASP 6.6.1", "run_in": "MS2", "by_quantity": ["Debye temperature, longitudinal speed of sound, transverse speed of sound: MS2, from the elastic constants"], "in_general": "The elastic constants, from strained cells in the ground state's own method, give the speeds and the Debye temperature. Cahill's model gives the conductivity of a glass, and Slack's formula a rough one for the crystal, with no scattering calculated and the anharmonicity guessed from Poisson's ratio. In our test on 51 measured crystals, with r²SCAN's elastic constants, Slack's was typically off by a factor of 2.6, either way. The ground state's own program gives the stresses. Our own scripts fit the elastic constants to them, and apply the published formulas.", "caveats": ["The ground state's runs didn't search the filling of the open d or f shell, so a state of lower energy, perhaps with a gap, may have been missed.", "In our tests on magnetic metals, MS2's runs in VASP on one structure settled in states up to 0.17 eV per atom apart."]}, "values": {"longitudinal_sound_speed_of_a_polycrystal_in_km/s": 4.74, "shear_sound_speed_of_a_polycrystal_in_km/s": 2.78, "Debye_mean_of_the_sound_speeds_in_km/s": 3.08, "highest_sound_speed_in_any_direction_in_km/s": 4.84, "lowest_sound_speed_in_any_direction_in_km/s": 2.61, "acoustic_impedance_of_a_polycrystal_in_MRayl": 34.2, "Debye_temperature_from_the_elastic_constants_in_K": 359, "least_lattice_thermal_conductivity_at_300_K_by_Cahill's_model_in_W/(m_K)": 0.81, "lattice_thermal_conductivity_at_300_K_by_Slack's_formula_in_W/(m_K)": null}, "structure": {"cell": {"a": 5.847}, "sites": [["Co", "4a", 0, 0, 0], ["Se", "8c", 0.3799, 0.3799, 0.3799]], "relaxed_in": "MS2", "starting_structure": "a measured one from the Crystallography Open Database"}, "notes_on_the_results": {"notes": ["Sound, from the elastic constants by VASP's MS2: in a polycrystal 4.74 km/s lengthwise and 2.78 in shear, from a bulk modulus of 87.8 GPa, a shear modulus of 55.8 GPa and a density of 7.21 g/cm³. Its acoustic impedance is 34.2 MRayl.", "The three waves' speeds in km/s are 4.61, 2.90 and 2.90 along a. Over all directions they range from 2.61 to 4.84.", "Debye temperature: 359 K, from a mean speed of 3.08 km/s, which is over the single crystal's directions and weights the slowest waves most.", "Cahill's model gives 0.81 W/(m K) at 300 K for the conductivity that its lattice would have as a glass, which is roughly the least that it could have.", "In MS2 it is a metal, whose electrons carry and scatter heat, so Slack's estimate is left out."]}, "run_times": {"this_calculation": ["The learned potential PET-OMat, finite-difference Hessian to precondition DFT's relaxation, 3 runs (12 atoms): 11 to 12 s each on 4 vCPUs (AMD EPYC), summing to 34 s.", "VASP, MS2 relaxation in a fixed cell for the elastic constants, 3 runs (12 atoms, 10×10×10 k-mesh, spin-polarised): from 15 min (2 steps) to 2.7 h (4 steps) on 32 vCPUs, summing to 4.0 h.", "Together these used 129 vCPU-hours."]}}